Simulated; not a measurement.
{"formula": "Fr2NaCoF6", "space_group": "C2/m", "property": "refractive index and optical absorption", "method": {"name": "r²SCAN+U by independent particles, moved to HSE06's gap, without excitons, local fields, phonons or spin–orbit coupling", "program": "dft", "known_error": "We have no test on magnets, and in our tests on 54 other crystals with direct gaps over 1.2 eV, it missed the refractive index measured below the gap by 3% on average."}, "notes": ["In a magnet one shift for all transitions is crude, and those within an ion's own shell, which colour many such crystals, are missing.", "Spin–orbit coupling, which is left out, narrows the band gap by an estimated 0.08 eV, and may move the onsets by as much.", "The onsets share the error of HSE06's gap. In our tests on 44 magnetic insulators of 3d metals, HSE06 missed the measured gap, mostly an edge of absorption, by 0.7 eV on average, and was usually too wide.", "The remaining notes are on the crystal's structure and ground state.", "Nearly all the compounds of Fr from which the hull is built are copies of like elements' compounds, so a missing competing phase is likelier than usual.", "In our tests on five chlorides and bromides, the gap in r²SCAN with a U was up to 1.5 eV too narrow. We have tested no fluoride, whose gap may be several eV too narrow.", "r²SCAN+U can choose the wrong magnetic order, or give one to a crystal that really has none.", "With a U, an order of the d orbitals can distort a crystal far more than it really does."], "caution": "Some of these results are doubtful; see the notes after them.", "structure": {"cell": {"a": 11.005, "b": 6.348, "c": 10.786, "beta": 109.92}, "sites": [["Fr", "4i", 0.1302, 0, 0.383], ["Fr", "4i", 0.2811, 0, 0.8478], ["Na", "4i", 0.405, 0, 0.2102], ["Co", "2a", 0, 0, 0], ["Co", "2d", 0, 0.5, 0.5], ["F", "4i", 0.1845, 0, 0.1082], ["F", "4i", 0.3981, 0, 0.6168], ["F", "8j", 0.0361, 0.2199, 0.8944], ["F", "8j", 0.1052, 0.2888, 0.6133]], "relaxed_in": "r²SCAN+U (U = 2.3 eV on Co)", "starting_structure": "a guess, made by putting other elements into another crystal's structure, with its cell estimated from like compounds, by learned potentials and a fit to DFT's volumes"}, "values": {"refractive_index_at_long_wavelengths": 1.58, "electronic_permittivity": 2.49, "refractive_index_at_589_nm": 1.6, "birefringence_at_long_wavelengths": 0.008, "birefringence_at_589_nm": 0.009, "abbe_number": 46, "onset_of_direct_absorption_at_1_per_μm_eV": 4.44, "onset_above_band_gap_eV": 0.47, "onset_of_direct_absorption_at_10_per_μm_eV": 5.01, "direct_absorption_at_589_nm_per_μm": 0, "efficiency_of_an_ideal_solar_cell_0.5_μm_thick_by_direct_absorption_percent": 0.0}, "ground_state": {"method": "r²SCAN+U", "program": "dft", "energy_above_hull_meV_per_atom": 0, "magnetic_order": "antiferromagnetic", "kind_of_order_is_decided_in_this_method": false}, "notes_on_the_results": {"notes": ["Every transition is moved up by 1.58 eV, which makes the least direct gap 3.98 eV, as in HSE06. That is also its band gap, to within 0.02 eV.", "The transition across r²SCAN+U's least direct gap is forbidden or nearly so: its Kane energy 2|p|²/m is under 0.01 eV. No transition at that point up to 3.0 eV higher has a mean Kane energy of 1 eV.", "Direct absorption that is under 1 per μm, but can still matter in a thick piece, begins at the least direct gap of 3.98 eV.", "Some polarisation reaches 1 per μm at 4.41 eV, but from 4.50 to 4.74 eV none does, and only at 4.87 eV do they all. The first polarisation lies at 55° from a and the last at 36° from a, 19° apart. In between, the strongest absorption falls back to 0.01 per μm, at 4.61 eV.", "Up to 11 eV, the mean ε₂, smoothed by 0.1 eV, has peaks of 1.1 at 5.4 eV, 0.68 at 6.6 eV, 2.1 at 7.7 eV and 0.85 at 8.7 eV.", "A weaker band lies below the main absorption, and the onset at 1 per μm may be either's.", "The remaining notes are on the crystal's structure and ground state.", "The crystal's structure is within 0.1 Å of space group R-3m.", "The crystal's relaxation began in space group R-3m with 20 atoms in the primitive cell, and didn't keep that symmetry.", "The magnetic order is undecided, since the lowest states are too close to rank with confidence.", "The gap depends on the order: in r²SCAN+U and on the same k-points, another state, with a net moment of 4.0 μB per formula unit, has a gap that is 0.07 eV narrower."]}, "run_times": {"this_property": ["HSE06 single point with band energies (40 atoms, 9 k-points, bands at 3 k-points, spin-polarised): 53 s on 32 vCPUs (AMD EPYC).", "r²SCAN+U single point with independent-particle optics, 2 runs (40 atoms, 54 k-points, spin-polarised): 2.2 min (1 k-point for the optics, 81 empty bands) and 1.9 h (160 empty bands, k·p interpolation between the k-points) on 16 vCPUs (Intel Xeon).", "Together these used 31 vCPU-hours."]}}